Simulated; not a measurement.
{"formula": "ZnNpF6·3H2O", "space_group": "C2/c", "property": "altermagnetism and spin splitting", "method": {"name": "r²SCAN+U (U = 1 eV on Np)", "program": "dft", "known_error": "Its classing of a given order agreed with a second analysis for all 137 antiferromagnets in our tests, so it is as sure as the calculated order and structure."}, "notes": ["The values leave out spin–orbit coupling.", "The remaining notes are on the crystal's structure and ground state.", "The moments on neptunium are the spins alone, without the orbital moment, which opposes the spin and is usually as large or larger. The real moments on neptunium, and their order, may be quite different, or they may vanish.", "r²SCAN+U can choose the wrong magnetic order, or give one to a crystal that really has none."], "structure": {"cell": {"a": 12.112, "b": 6.928, "c": 7.898, "beta": 91.9}, "sites": [["Zn", "4c", 0.25, 0.25, 0], ["Np", "4e", 0, 0.0139, 0.25], ["O", "4e", 0, 0.3754, 0.25], ["O", "8f", 0.1801, 0.4826, 0.5717], ["H", "8f", 0.0571, 0.4541, 0.2002], ["H", "8f", 0.1458, 0.3821, 0.502], ["H", "8f", 0.2304, 0.4166, 0.6527], ["F", "8f", 0.0708, 0.1327, 0.5081], ["F", "8f", 0.1204, 0.2112, 0.8407], ["F", "8f", 0.1711, 0.1431, 0.2016]], "relaxed_in": "r²SCAN+U (U = 1 eV on Np)", "starting_structure": "a calculated one from the Open Quantum Materials Database"}, "values": {"is_altermagnet": false, "largest_spin_moment_within_a_sphere_μB": 2.62}, "ground_state": {"method": "r²SCAN+U", "program": "dft", "energy_above_hull_meV_per_atom": 0, "magnetic_order": "antiferromagnetic"}, "notes_on_the_results": {"notes": ["In the calculated order, spins are opposed in all of the Np–Np pairs at 3.95 Å. The real crystal's pattern can be another.", "It isn't an altermagnet, since an inversion takes one spin's atoms to the other's, which makes the two spins' bands the same at every k-point. None of the orders that were searched is one."]}}